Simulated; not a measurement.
{"formula": "LaRhPdSn2", "space_group": "P2_1/m", "property": "Mössbauer parameters", "of": {"nucleus": "119Sn"}, "method": {"name": "r²SCAN", "program": "dft", "known_error": "In our tests its isomer shifts missed 27 measured ones by 0.12 mm/s on average, and its splittings were typically a quarter off, and too large for tin(II)."}, "notes": ["The parameters are for atoms at rest. Velocities are for the γ ray of 23.87 keV. The splitting has the sign of eQVzz, for the excited level's tabulated quadrupole moment Q of −132 mb (Stone, IAEA, INDC(NDS)-0833, 2021). A site's number counts its element's sites in the structure's order.", "The isomer shift is against CaSnO₃ or SnO₂, from the density at the nucleus by a straight line that is fitted to the measured shifts of 27 sites. How well it ranks similar crystals hasn't been tested.", "Spin–orbit coupling is left out, which can move the gradients at and beside Sn. In our tests it moved some heavy elements' by next to nothing, and Bi's in Bi₂Se₃ by over half."], "values": {"sites": {"Sn1": {"isomer_shift_mm_per_s": 1.73, "quadrupole_splitting_mm_per_s": 0.43, "Vzz_1e21_V_per_m2": -5.08, "asymmetry": 0.33, "Vzz_axis": "at 31° to its shortest bond (to Rh)"}, "Sn2": {"isomer_shift_mm_per_s": 1.68, "quadrupole_splitting_mm_per_s": 0.62, "Vzz_1e21_V_per_m2": -7.45, "asymmetry": 0.08, "Vzz_axis": "at 61° to its shortest bond (to Rh)"}}, "mean_isomer_shift_mm_per_s": 1.7}, "structure": {"cell": {"a": 4.691, "b": 4.651, "c": 10.252, "beta": 91.99}, "sites": [["La", "2e", 0.2392, 0.25, 0.2479], ["Rh", "2e", 0.2643, 0.25, 0.6244], ["Pd", "2e", 0.7971, 0.25, 0.0015], ["Sn", "2e", 0.2844, 0.25, 0.8752], ["Sn", "2e", 0.7548, 0.25, 0.5009]], "relaxed_in": "r²SCAN", "starting_structure": "a calculated one from the Open Quantum Materials Database"}, "ground_state": {"method": "r²SCAN", "program": "dft", "energy_above_hull_meV_per_atom": 0, "magnetic_order": "none"}, "notes_on_the_results": {"notes": ["By Löwdin's projections, Sn1's valence shell holds 1.38 s and 2.86 p electrons, of which the p orbital along the axis of Vzz holds 0.96 electrons, and the two across it 0.95 each on average; Sn2's valence shell holds 1.34 s and 2.72 p electrons, of which the p orbital along the axis of Vzz holds 1.00 electrons, and the two across it 0.86 each on average. These counts move charge from anions to cations, so they compare only between sites with like neighbours, and to about 0.03 electron. In our tests an imbalance of under 0.2 electron followed the gradient poorly. In a few test crystals an s electron was worth about +3.6 mm/s of shift, and a p electron −0.4."]}, "run_times": {"this_property": ["r²SCAN single point with electric field gradients, 2 runs (10 atoms): 23 s (880 k-points) and 44 s (1,728 k-points) on 16 vCPUs (AMD EPYC).", "r²SCAN single point (10 atoms, 432 k-points): 24 s on 16 vCPUs (AMD EPYC).", "Together these used 24 vCPU-minutes."]}}